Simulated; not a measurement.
{"formula": "TlScSe2", "space_group": "R-3m", "property": "Bader charges", "method": {"name": "r²SCAN+rVV10, with Bader's analysis of the density", "program": "our DFT code", "known_error": "In our tests on over 100 crystals, our DFT code's and VASP's mean charges of an element differed by 0.01 e in the median, and by about 0.3 e at most, in perchlorates, where our DFT code's match a calculation with all the electrons."}, "notes": ["A Bader charge is not an oxidation state: in a salt it's usually smaller, and in an alloy it also counts how the atoms share the space.", "Our own script averages the atoms' charges, and gives any maximum of the density on a bond between two like atoms of a non-metal or metalloid to those atoms.", "The values leave out spin–orbit coupling.", "The remaining notes are on the crystal's structure and ground state.", "Without spin–orbit coupling, a narrow gap in r²SCAN+rVV10 of a compound of Sb, Te, Hg or Tl can be too wide as well as too narrow.", "With spin–orbit coupling a gap in r²SCAN+rVV10 is usually too narrow, so it needn't be nearer the real one than the gap without."], "structure": {"cell": {"a": 3.931, "c": 22.995}, "sites": [["Tl", "3a", 0, 0, 0], ["Sc", "3b", 0, 0, 0.5], ["Se", "6c", 0, 0, 0.232]], "relaxed_in": "r²SCAN+rVV10", "starting_structure": "a calculated one from the Materials Project"}, "values": {"mean_charges_e": {"Tl": 0.57, "Sc": 1.8, "Se": -1.19}, "mean_basin_volumes_Å3": {"Tl": 28.8, "Sc": 10.9, "Se": 31.4}}, "ground_state": {"method": "r²SCAN+rVV10", "program": "our DFT code", "energy_above_hull_meV_per_atom": 0, "magnetic_order": "none"}, "run_times": {"this_property": ["Our DFT code, r²SCAN+rVV10 single point with Bader charges (4 atoms, 400 k-points): 10 s on 4 vCPUs (AMD EPYC)."]}}